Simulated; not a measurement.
{"defect": "a vacancy of O", "place": "1.9 Å into the amorphous Al₂O₃ from interface 2, orthorhombic Hf₀.₅Zr₀.₅O₂(100) over amorphous Al₂O₃", "stack": "orthorhombic Hf₀.₅Zr₀.₅O₂(100) on amorphous Al₂O₃", "series": ["the O vacancy in a stack of orthorhombic Hf₀.₅Zr₀.₅O₂(100) on amorphous Al₂O₃, by its depth at interface 2, orthorhombic Hf₀.₅Zr₀.₅O₂(100) over amorphous Al₂O₃"], "model": "The clean cell has 285 atoms and is 11.3 × 11.3 Å in the plane. It repeats 13 Å of orthorhombic Hf₀.₅Zr₀.₅O₂ and 11 Å of amorphous Al₂O₃, with no vacuum. The periodic stack has 13 Å of orthorhombic Hf₀.₅Zr₀.₅O₂(100), at its own lattice, and 11 Å of amorphous Al₂O₃, with two abrupt interfaces and no hydrogen. The crystal's longest axis is normal to the interfaces, so it is polarised along them, and not across them. The glass was melted and quenched between the crystal's faces, with springs to keep the crystal whole, on the learned potential NEP89, and then annealed on the learned potential PET-MAD, while a restraint kept the layers from polarising along the normal. This one was chosen from 8 that r²SCAN relaxed, by their energies, gaps, built-in fields and odd coordinations. It was made with Hf, of which Zr then replaced half, in an ordered pattern. r²SCAN aged it by keeping whichever of 322 local disturbances lowered it, and relaxed its atoms and its period. The disorder of so small a cell leaves a built-in field of about 0.3 V/nm in the orthorhombic Hf₀.₅Zr₀.₅O₂, in r²SCAN. It is one model of many possible local structures.", "method": "Plane-wave PAW DFT in our DFT code, with waves that fade out about a cutoff of 510 eV and end at 561, the one k-point (¼, ¼, ¼) and 0.01 eV of Gaussian smearing. The meta-GGA r²SCAN and the screened hybrid HSE06 each relaxed all the atoms, at a fixed lattice. The learned potential PET-MAD, which knows no charge, relaxed 48 starts near this site and proposed 14 forms. Rough neutral single points, and then the relaxed states' orbitals, suggested which charges could be stable with the Fermi level between about 0.0 and 5.8 eV on HSE06's scale below. No charge past ±4 was tried, nor past ±2 in a cell that differs from the clean one only by an O atom or an added H. r²SCAN relaxed the likeliest forms, and some that were built by rule, with the charge +2, +1 or 0. In each charge that it held, it also relaxed any new form among the lowest two that another learned potential found from those forms and 32 or more distortions. That search had two rounds, whose starts and forms are counted together, repeats included. The second had more and other distortions, and handed up to twice as many forms to r²SCAN. HSE06 relaxed the lowest of them and further starts, with the charge +2, +1 or 0. Each charge's lowest state was then solved again, in every functional, with a free spin and a search for lower electronic states. A charge counts only if it stays at the defect. Its periodic images are removed by this study's own solution of Komsa and Pasquarello's model, with a Gaussian charge and a fitted dipole between layers of calculated permittivity, lined up at the far atoms. As a check, HSE06 relaxed each state again in a cell of twice the area, without that search. A layer's band edges are calculated apart, in the same functional on a k-mesh, and lined up by the potential at its inner atoms. They are the bulk material's, and lack a thin layer's confinement, though a monolayer's are those of the lone sheet. A crystal's have r²SCAN's shift from spin–orbit coupling, which nothing else has, and a glass's lie in the tails of its bands. No energy has vibrations or temperature.", "known_errors": "Against 10 measured levels of dangling bonds at Si and SiC under SiO₂, HSE06 was 0.58 eV off on average (28% of the gap). That failed our check, as it did no better between like cases than predicting no change. On Si its +1/0 levels were on average 0.31 eV too low (28%), and its 0/−1 levels 0.13 eV too high (12%). On SiC those of a C adatom over a second-layer C, which may not be the measured centre, were 2.01 eV too high (62%). Against 46 measured levels of main-group defects in bulk crystals, placed in the middle of such stacks' channels, HSE06 gave a value for 43, and was 0.13 eV off on average (7% of the gap). That missed our marks, but beat predicting no change between like cases. Against 24 measured levels of transition metals placed likewise, HSE06 was 0.18 eV off on average (13% of the gap). That passed our check. Against 9 measured levels in insulators, which are less surely assigned, HSE06 gave a value for 7, and was 0.54 eV off on average (8% of the insulator's calculated gap), mostly too low. That missed our marks, but beat predicting no change between like cases. Against 36 measured valence offsets at insulators, HSE06 was 0.73 eV off on average (36% of their size), mostly too low. That missed our marks, but beat predicting no change between like cases. HSE06's isotropic hyperfine couplings were a median of 22% from 9 measured ones. That missed our marks, but beat predicting no change between like cases. A 4×4 k-mesh moved r²SCAN's formation energies of seven defects by up to 0.03 eV (about 1%) in a stack on Si that is 12 Å wide, and a Si vacancy's by 0.18 eV (about 5%) in one of 11 Å. The search for forms had one round unless the method says two, and it can miss a lower one, above all in a glass. After one round, a harder search put some charge over 0.1 eV lower in r²SCAN in 18 of 70 random defects, by 0.55 eV on average (19% of those formation energies) and up to 1.3. After two, a third round did so in 8 of 50 others, by 0.47 eV on average (23% of those formation energies) and up to 1.0. A state with fewer than two unpaired electrons had our DFT code's light search for lower electronic states, and its standard one lowered none of 180 such states. In 139 defects, VASP's r²SCAN levels on the same structures differed by 0.02 eV on average (0.8% of the first layer's HSE06 gap).", "notes": ["In HSE06's charge +1 and 0 the atoms that have moved or rebonded reach nearly or right across the cell, so that form may need its own periodic images. ", "No vacancy was annealed. An ionic glass can close up around an ionised one, so charge +2 may reach lower forms, which would raise its levels. In two bulk cells of amorphous IGZO, anneals gained 0.5 to 0.9 eV, though much of that may have been the glass's own ageing.", "In HSE06 the valence band of amorphous Al₂O₃ reaches into the gap of orthorhombic Hf₀.₅Zr₀.₅O₂, to 0.41 eV, so a level or a Fermi level under that lies in that band."], "conventions": "Edges, levels and orbitals count from each functional's own valence edge of orthorhombic Hf₀.₅Zr₀.₅O₂, where that layer comes nearest to the defect. A formation energy has the Fermi level there, and exchanges atoms with O₂ molecules. Atoms keep their numbers in the clean stack. The near atoms' places count from the defect's centre, with z across the layers. Each is at its periodic image nearest that, so a bond may cross the cell's edge. An IAO charge is an atom's charge in our DFT code's intrinsic atomic orbitals. A distortion includes any shift of whole layers against each other, which so small a cell can exaggerate.", "the_site_in_the_clean_stack_in_HSE06": {"atoms": [{"atom": "O259", "bonds_angstrom": ["Al 1.754", "Al 1.793", "Al 1.794"], "bond_angles_degrees": [98.7, 122.7, 137.6], "iao_charge": -0.91}], "distances_between_its_neighbours_angstrom": [2.72, 3.11, 3.31]}, "band_edges_eV": {"HSE06": {"orthorhombic Hf₀.₅Zr₀.₅O₂": {"valence": 0.0, "conduction": 5.57}, "amorphous Al₂O₃": {"valence": 0.41, "conduction": 5.84}}, "HISS": {"orthorhombic Hf₀.₅Zr₀.₅O₂": {"valence": 0.0, "conduction": 6.44}, "amorphous Al₂O₃": {"valence": 0.4, "conduction": 6.91}}, "TASK": {"orthorhombic Hf₀.₅Zr₀.₅O₂": {"valence": 0.0, "conduction": 5.2}, "amorphous Al₂O₃": {"valence": 0.49, "conduction": 6.61}}, "r²SCAN": {"orthorhombic Hf₀.₅Zr₀.₅O₂": {"valence": 0.0, "conduction": 4.45}, "amorphous Al₂O₃": {"valence": 0.48, "conduction": 4.85}}, "G₀W₀ from HSE06, in the bulk crystal, on HSE06's scale, with no like correction to the defect's levels": {"known_error": "G₀W₀'s edges aren't shown to be better than the hybrids'. It has no vertex terms or vibrations, its gap of Si is 1.41 eV, or 26% over the 1.12 measured at room temperature, and a start from r²SCAN made seven crystals' gaps 6 to 15% narrower.", "orthorhombic Hf₀.₅Zr₀.₅O₂": {"valence": -0.77, "conduction": 5.62}}}, "lowest held charges as the Fermi level rises through the gap of orthorhombic Hf₀.₅Zr₀.₅O₂": {"HSE06": ["+2", "0"], "HISS": ["+2", "0"], "TASK": ["+2", "0"], "r²SCAN": ["+2", "0"]}, "charge_transition_levels": [{"charges": "+2/+1", "eV": {"HSE06": 4.67, "HISS": 5.34, "TASK": 4.03, "r²SCAN": 3.73}, "against orthorhombic Hf₀.₅Zr₀.₅O₂": {"in the gap": ["HSE06", "HISS", "TASK", "r²SCAN"]}, "in_HSE06": {"both_charges_can_be_the_lowest": false, "mass_weighted_distortion_angstrom_root_u": 16.5, "note": "The two charges differ in their bonds, so the distortion and any relaxation energy include that rebonding, which may have a barrier.", "from the edges of orthorhombic Hf₀.₅Zr₀.₅O₂, eV": {"over_valence": 4.67, "under_conduction": 0.9}, "from the edges of amorphous Al₂O₃, eV": {"over_valence": 4.26, "under_conduction": 1.18}, "at the fixed atoms of charge +1": {"vertical_level_eV": 0.93, "relaxation_energy_eV": 3.74}}}, {"charges": "+2/0", "eV": {"HSE06": 3.84, "HISS": 4.53, "TASK": 3.38, "r²SCAN": 3.05}, "against orthorhombic Hf₀.₅Zr₀.₅O₂": {"in the gap": ["HSE06", "HISS", "TASK", "r²SCAN"]}, "in_HSE06": {"both_charges_can_be_the_lowest": true, "mass_weighted_distortion_angstrom_root_u": 17.5, "note": "The two charges differ in their bonds, so the distortion and any relaxation energy include that rebonding, which may have a barrier.", "from the edges of orthorhombic Hf₀.₅Zr₀.₅O₂, eV": {"over_valence": 3.84, "under_conduction": 1.73}, "from the edges of amorphous Al₂O₃, eV": {"over_valence": 3.43, "under_conduction": 2.01}}}, {"charges": "+1/0", "eV": {"HSE06": 3.01, "HISS": 3.72, "TASK": 2.73, "r²SCAN": 2.38}, "against orthorhombic Hf₀.₅Zr₀.₅O₂": {"in the gap": ["HSE06", "HISS", "TASK", "r²SCAN"]}, "in_HSE06": {"both_charges_can_be_the_lowest": false, "mass_weighted_distortion_angstrom_root_u": 5.7, "note": "The two charges differ in their bonds, so the distortion and any relaxation energy include that rebonding, which may have a barrier.", "from the edges of orthorhombic Hf₀.₅Zr₀.₅O₂, eV": {"over_valence": 3.01, "under_conduction": 2.56}, "from the edges of amorphous Al₂O₃, eV": {"over_valence": 2.6, "under_conduction": 2.84}, "at the fixed atoms of charge +1": {"vertical_level_eV": 4.58, "relaxation_energy_eV": 1.58}, "at the fixed atoms of charge 0": {"vertical_level_eV": 1.33, "relaxation_energy_eV": 1.68}}}], "U = E(q+1) + E(q−1) − 2E(q), in eV, by q": {"+1": {"HSE06": -1.66, "HISS": -1.62, "TASK": -1.31, "r²SCAN": -1.35}}, "charge_states": [{"charge": "+2", "formation_energy_eV": {"HSE06": -1.24, "HISS": -2.08, "r²SCAN": 0.58}, "in_HSE06": {"net_spin_moment_mu_B": 0, "atoms": [{"atom": "Al173", "bonds_angstrom": {"O144": 1.718, "O209": 1.761, "O269": 1.778, "O213": 1.843}, "bond_angles_degrees": [91.4, 102.8, 112.7, 113.9, 114.2, 118.7], "iao_charge": 1.32, "iao_charge_in_the_clean_stack": 1.32}, {"atom": "Al199", "bonds_angstrom": {"O246": 1.76, "O279": 1.761, "O272": 1.868, "O147": 1.954, "O132": 1.991}, "iao_charge": 1.27, "iao_charge_in_the_clean_stack": 1.28}, {"atom": "Al176", "bonds_angstrom": {"O148": 1.727, "O239": 1.742, "O256": 1.778, "O245": 1.955}, "bond_angles_degrees": [87.7, 90.5, 99.0, 121.8, 122.7, 125.7], "iao_charge": 1.35, "iao_charge_in_the_clean_stack": 1.31}, {"atom": "Al166", "bonds_angstrom": {"O132": 1.814, "O148": 1.859, "O135": 1.875, "O276": 1.898, "O275": 1.991}, "iao_charge": 1.27, "iao_charge_in_the_clean_stack": 1.24}, {"atom": "O279", "bonds_angstrom": {"Al168": 1.758, "Al199": 1.761, "Al174": 1.906}, "bond_angles_degrees": [96.1, 99.7, 113.5], "iao_charge": -0.9, "iao_charge_in_the_clean_stack": -0.88}, {"atom": "Al203", "bonds_angstrom": {"O272": 1.71, "O210": 1.743, "O134": 1.785, "O221": 1.79}, "bond_angles_degrees": [87.6, 88.0, 107.2, 118.1, 123.1, 128.1], "iao_charge": 1.32, "iao_charge_in_the_clean_stack": 1.31}, {"atom": "O246", "bonds_angstrom": {"Al199": 1.76, "Zr3": 2.055, "Hf7": 2.15}, "bond_angles_degrees": [86.9, 112.1, 145.2], "iao_charge": -0.81, "iao_charge_in_the_clean_stack": -0.85}], "distances_across_the_defect_angstrom": {"Al199–Al176": 4.25, "Al173–Al199": 4.63, "Al173–Al176": 4.86}, "new_bonds_angstrom": {"O133–Al163": 1.98, "O147–Al199": 1.95, "Al173–O213": 1.84, "Al174–O279": 1.91, "Al176–O245": 1.96, "Al177–O267": 2.25}, "broken_bonds_angstrom": {"Al166–O279": 3.09, "Al176–O279": 3.4, "Al203–O246": 3.13}, "largest_move_of_a_host_atom_angstrom": {"within 5 Å": 1.04, "beyond": 0.4}, "included_correction_for_periodic_images_eV": 0.19, "near_atoms_angstrom": {"O279": [1.94, -1.02, -0.87], "O256": [1.02, 1.15, -1.99], "Al199": [1.75, -1.67, 0.76], "O246": [0.55, -1.58, 2.05], "Al176": [1.23, 2.3, -0.65], "Al173": [-2.68, -0.35, 0.5], "O142": [-0.75, 1.8, 1.94], "O144": [-1.83, -0.65, 1.97], "Al190": [-0.31, 0.24, -2.81], "O214": [-0.37, -1.47, -2.47], "O209": [-2.63, 1.27, -0.18], "O239": [-0.41, 2.88, -0.54], "O148": [2.28, 1.97, 0.68], "O272": [0.79, -2.99, -0.14], "O269": [-2.52, -1.65, -0.7], "Al182": [-1.68, 2.55, 0.64], "Al174": [1.02, -2.38, -1.85], "O132": [2.55, -0.23, 1.88], "O257": [-2.1, 0.29, -2.73], "Al166": [3.7, 0.79, 0.91], "Zr3": [-1.12, -2.45, 2.85], "Al168": [3.52, -1.32, -1.57], "Hf7": [2.2, -1.56, 3.43], "O276": [4.37, -0.79, 0.09], "O147": [3.05, -2.74, 1.76], "O245": [1.56, 3.74, -1.93], "Al203": [0.56, -4.43, 0.76], "O213": [-4.41, -0.11, 1.08], "O134": [-0.64, -4.42, 2.08], "O275": [5.12, 1.68, -0.16], "O135": [4.97, 1.13, 2.24], "O221": [1.76, -5.05, 1.94], "O210": [1.06, 5.59, -0.28]}}, "change of HSE06's formation energy in a cell of twice the area, eV": -0.1, "higher_forms_without_the_electronic_search": {"HSE06": [{"eV_higher": 0.15, "net_spin_moment_mu_B": 0, "new_bonds_angstrom": {"O147–Al199": 1.9, "Al173–O213": 1.83, "Al177–O267": 2.24}, "broken_bonds_angstrom": {"Al166–O279": 2.68, "Al203–O246": 3.09}}], "r²SCAN": [{"eV_higher": 0.1, "net_spin_moment_mu_B": 0, "new_bonds_angstrom": {"O147–Al199": 1.89, "Al173–O213": 1.83, "Al177–O267": 2.2}, "broken_bonds_angstrom": {"Al166–O279": 2.71, "Al203–O246": 3.14}}, {"eV_higher": 1.29, "net_spin_moment_mu_B": 0, "new_bonds_angstrom": {"Zr3–O92": 2.82, "O147–Al199": 1.88, "Al173–O240": 1.84, "Al173–O246": 1.8, "Al186–O209": 1.84}, "broken_bonds_angstrom": {"Hf7–O246": 3.61, "O132–Al166": 3.22, "Al156–O276": 2.43, "Al166–O279": 2.99, "Al173–O209": 3.74}}]}}, {"charge": "+1", "formation_energy_eV": {"HSE06": 3.43, "HISS": 3.25, "r²SCAN": 4.31}, "in_HSE06": {"net_spin_moment_mu_B": 1, "atoms": [{"atom": "Al173", "bonds_angstrom": {"O144": 1.754, "O269": 1.77, "O246": 1.829}, "bond_angles_degrees": [85.6, 109.1, 117.5], "iao_charge": 1.06, "iao_charge_in_the_clean_stack": 1.32}, {"atom": "Al199", "bonds_angstrom": {"O279": 1.767, "O147": 1.843, "O272": 1.87, "O246": 1.871, "O132": 1.979}, "iao_charge": 1.22, "iao_charge_in_the_clean_stack": 1.28}, {"atom": "Al176", "bonds_angstrom": {"O256": 1.756, "O148": 1.787, "O279": 1.943, "O239": 1.961}, "bond_angles_degrees": [82.0, 89.5, 92.2, 106.3, 127.3, 161.1], "iao_charge": 1.18, "iao_charge_in_the_clean_stack": 1.31}, {"atom": "Hf7", "bonds_angstrom": {"O132": 1.996, "O91": 2.023, "O127": 2.027, "O116": 2.075, "O106": 2.148, "O147": 2.156}, "iao_charge": 1.47, "iao_charge_in_the_clean_stack": 1.52}, {"atom": "O246", "bonds_angstrom": {"Al173": 1.829, "Al199": 1.871, "Al203": 2.02, "Zr3": 2.177}, "bond_angles_degrees": [89.0, 96.9, 101.9, 104.6, 133.5, 138.0], "iao_charge": -0.84, "iao_charge_in_the_clean_stack": -0.85}, {"atom": "O132", "bonds_angstrom": {"Al199": 1.979, "Hf7": 1.996, "Zr2": 2.355}, "bond_angles_degrees": [92.4, 115.7, 151.1], "iao_charge": -0.82, "iao_charge_in_the_clean_stack": -0.83}, {"atom": "Al166", "bonds_angstrom": {"O135": 1.759, "O275": 1.78, "O148": 1.79, "O276": 1.82}, "bond_angles_degrees": [94.3, 94.4, 103.6, 113.8, 119.9, 125.2], "iao_charge": 1.3, "iao_charge_in_the_clean_stack": 1.24}, {"atom": "O135", "bonds_angstrom": {"Al166": 1.759, "Hf6": 2.136, "Zr5": 2.168}, "bond_angles_degrees": [117.3, 119.9, 122.8], "iao_charge": -0.83, "iao_charge_in_the_clean_stack": -0.84}], "distances_across_the_defect_angstrom": {"Al173–Al199": 2.93, "Al199–Al176": 3.12, "Al173–Al176": 3.17}, "new_bonds_angstrom": {"O147–Al199": 1.84, "Al173–O246": 1.83, "Al186–O209": 1.83}, "broken_bonds_angstrom": {"Hf7–O246": 3.51, "O132–Al166": 3.13, "O135–Al186": 2.37, "Al156–O276": 2.39, "Al166–O279": 2.9, "Al173–O209": 3.46}, "largest_move_of_a_host_atom_angstrom": {"within 5 Å": 0.95, "beyond": 0.53}, "hirshfeld_spins": {"Al173": 0.38, "Al176": 0.2}, "hyperfine_couplings_MHz": [{"atom": "Al173", "isotope": "Al-27", "isotropic": 635.1, "principal_values": [601.2, 601.6, 702.5]}, {"atom": "Al176", "isotope": "Al-27", "isotropic": 177.7, "principal_values": [163.5, 164.3, 205.4]}, {"atom": "O279", "isotope": "O-17", "isotropic": -43.9, "principal_values": [-58.1, -36.8, -36.8]}, {"atom": "O239", "isotope": "O-17", "isotropic": -29.7, "principal_values": [-41.9, -23.7, -23.5]}], "localised_orbitals": [{"eV": 1.58, "spin": "up", "filling": 1.0, "share_on_the_near_atoms": 0.92, "largest_shares": {"Al173": 0.37, "Al176": 0.18, "O279": 0.06, "O239": 0.06}}, {"eV": 4.24, "spin": "down", "filling": 0.0, "share_on_the_near_atoms": 0.89, "largest_shares": {"Al173": 0.35, "Al176": 0.19, "O279": 0.05}}], "included_correction_for_periodic_images_eV": 0.04, "near_atoms_angstrom": {"Al176": [1.06, 1.08, -0.44], "Al173": [-1.14, -1.04, 0.4], "O279": [1.97, -0.63, -0.58], "Al199": [1.68, -1.73, 0.77], "O239": [-0.32, 2.47, -0.6], "O246": [-0.06, -2.32, 1.14], "O132": [1.55, -0.32, 2.15], "O256": [1.17, 1.01, -2.19], "O142": [-0.78, 1.76, 1.89], "O144": [-1.7, -0.75, 2.03], "O214": [-0.31, -1.42, -2.47], "O148": [2.28, 1.72, 0.7], "Al190": [-0.33, 0.31, -2.9], "O269": [-2.27, -1.83, -0.72], "Al182": [-1.68, 2.56, 0.58], "O257": [-2.09, 0.3, -2.58], "O272": [1.37, -3.11, -0.46], "Zr2": [1.17, 1.92, 2.77], "Zr3": [-1.19, -2.58, 2.98], "Al166": [3.95, 1.07, 0.7], "Al203": [0.53, -4.21, 0.74], "O147": [3.01, -2.53, 1.77], "O276": [4.43, -0.59, 0.13], "Hf7": [2.36, -1.49, 3.54], "O127": [0.73, -2.64, 3.85], "O135": [4.78, 1.24, 2.24], "O91": [1.85, -0.3, 5.1], "O275": [5.22, 1.9, -0.23], "O116": [4.19, -0.91, 4.33], "Zr5": [-5.48, -0.46, 3.09], "O106": [3.1, -3.21, 4.59], "Hf6": [4.72, 3.03, 3.39]}}, "higher_forms_without_the_electronic_search": {"r²SCAN": [{"eV_higher": 0.06, "net_spin_moment_mu_B": 1, "new_bonds_angstrom": {"O147–Al199": 1.89, "Al177–O267": 2.21}, "broken_bonds_angstrom": {"Al166–O279": 2.76, "Al203–O246": 3.1}}, {"eV_higher": 0.26, "net_spin_moment_mu_B": 1, "new_bonds_angstrom": {"O147–Al199": 1.91}, "broken_bonds_angstrom": {"Hf7–O246": 2.97}}]}}, {"charge": "0", "formation_energy_eV": {"HSE06": 6.44, "HISS": 6.97, "r²SCAN": 6.69}, "in_HSE06": {"net_spin_moment_mu_B": 0, "atoms": [{"atom": "Al173", "bonds_angstrom": {"O144": 1.803, "O269": 1.835, "O246": 1.917, "Al176": 2.763}, "bond_angles_degrees": [81.8, 103.0, 107.8, 109.6, 114.4, 128.8], "iao_charge": 0.83, "iao_charge_in_the_clean_stack": 1.32}, {"atom": "Al199", "bonds_angstrom": {"O279": 1.807, "O272": 1.86, "O147": 1.873, "O246": 1.89, "O132": 1.941}, "iao_charge": 1.18, "iao_charge_in_the_clean_stack": 1.28}, {"atom": "Al176", "bonds_angstrom": {"O256": 1.793, "O148": 1.849, "O239": 1.947, "O279": 2.183, "Al173": 2.763}, "iao_charge": 0.96, "iao_charge_in_the_clean_stack": 1.31}, {"atom": "Hf7", "bonds_angstrom": {"O132": 1.989, "O127": 2.023, "O91": 2.038, "O116": 2.08, "O147": 2.117, "O106": 2.147}, "iao_charge": 1.46, "iao_charge_in_the_clean_stack": 1.52}, {"atom": "O246", "bonds_angstrom": {"Al199": 1.89, "Al203": 1.905, "Al173": 1.917, "Zr3": 2.142}, "bond_angles_degrees": [92.5, 93.5, 98.9, 105.6, 135.8, 137.5], "iao_charge": -0.84, "iao_charge_in_the_clean_stack": -0.85}, {"atom": "O132", "bonds_angstrom": {"Al199": 1.941, "Hf7": 1.989, "Zr2": 2.333}, "bond_angles_degrees": [93.5, 120.6, 145.1], "iao_charge": -0.81, "iao_charge_in_the_clean_stack": -0.83}, {"atom": "Al166", "bonds_angstrom": {"O135": 1.832, "O275": 1.836, "O148": 1.891, "O276": 1.96, "O279": 2.004}, "iao_charge": 1.27, "iao_charge_in_the_clean_stack": 1.24}, {"atom": "O135", "bonds_angstrom": {"Al166": 1.832, "Zr5": 2.13, "Hf6": 2.204}, "bond_angles_degrees": [114.6, 119.1, 126.3], "iao_charge": -0.83, "iao_charge_in_the_clean_stack": -0.84}], "distances_across_the_defect_angstrom": {"Al173–Al176": 2.76, "Al173–Al199": 2.77, "Al199–Al176": 2.99}, "new_bonds_angstrom": {"O147–Al199": 1.87, "Al173–Al176": 2.76, "Al173–O246": 1.92, "Al186–O209": 1.83}, "broken_bonds_angstrom": {"Hf7–O246": 3.41, "O132–Al166": 2.87, "O135–Al186": 2.43, "Al173–O209": 3.55}, "largest_move_of_a_host_atom_angstrom": {"within 5 Å": 0.94, "beyond": 0.47}, "localised_orbitals": [{"eV": 1.93, "spin": "both", "filling": 1.0, "share_on_the_near_atoms": 0.92, "largest_shares": {"Al173": 0.34, "Al176": 0.24}}], "included_correction_for_periodic_images_eV": 0.0, "near_atoms_angstrom": {"Al173": [-0.96, -0.91, 0.36], "Al176": [0.83, 1.08, -0.32], "Al199": [1.71, -1.56, 0.78], "O279": [2.45, -0.37, -0.36], "O256": [1.14, 1.0, -2.08], "O246": [0.03, -2.31, 1.22], "O239": [-0.4, 2.57, -0.57], "O144": [-1.66, -0.74, 2.02], "O132": [1.57, -0.26, 2.21], "O142": [-0.82, 1.83, 1.92], "O148": [2.12, 1.79, 0.8], "O269": [-2.13, -1.82, -0.71], "Al190": [-0.31, 0.32, -2.89], "O214": [-0.28, -1.44, -2.61], "Al182": [-1.76, 2.59, 0.61], "O272": [1.4, -2.87, -0.51], "O257": [-2.08, 0.29, -2.6], "Zr2": [1.16, 1.98, 2.73], "Al166": [3.73, 0.81, 0.64], "Zr3": [-1.18, -2.55, 2.97], "Al203": [0.6, -4.07, 0.74], "O147": [2.99, -2.47, 1.79], "Hf7": [2.36, -1.49, 3.56], "O276": [4.66, -0.87, 0.22], "O127": [0.72, -2.62, 3.9], "O135": [4.64, 1.12, 2.2], "O275": [5.07, 1.72, -0.22], "O91": [1.85, -0.29, 5.13], "O116": [4.19, -0.93, 4.36], "Zr5": [-5.51, -0.46, 3.05], "O106": [3.1, -3.21, 4.6], "Hf6": [4.66, 3.0, 3.34]}}, "higher_forms_without_the_electronic_search": {"HSE06": [{"eV_higher": 0.07, "net_spin_moment_mu_B": 0, "new_bonds_angstrom": {"O147–Al199": 1.86, "Al173–Al176": 2.73, "Al173–O246": 1.95, "Al186–O209": 1.82}, "broken_bonds_angstrom": {"Hf7–O246": 3.46, "O132–Al166": 3.07, "O135–Al186": 2.4, "Al166–O279": 2.8, "Al173–O209": 3.45}}], "r²SCAN": [{"eV_higher": 0.06, "net_spin_moment_mu_B": 0, "new_bonds_angstrom": {"O147–Al199": 1.86, "Al173–Al176": 2.72, "Al173–O246": 1.95, "Al186–O209": 1.83}, "broken_bonds_angstrom": {"Hf7–O246": 3.48, "O132–Al166": 3.11, "O135–Al186": 2.38, "Al156–O276": 2.35, "Al166–O279": 2.83, "Al173–O209": 3.43}}, {"eV_higher": 0.12, "net_spin_moment_mu_B": 0, "new_bonds_angstrom": {"Al173–Al199": 2.8}}, {"eV_higher": 0.31, "net_spin_moment_mu_B": 0, "new_bonds_angstrom": {"O147–Al199": 1.92, "Al173–Al176": 2.72, "Al174–O279": 1.97, "Al177–O267": 2.22}, "broken_bonds_angstrom": {"Zr2–O132": 3.08, "Al156–O276": 2.35, "Al166–O279": 2.98, "Al176–O279": 2.56, "Al203–O246": 3.14}}, {"eV_higher": 0.35, "net_spin_moment_mu_B": 0, "new_bonds_angstrom": {"O147–Al199": 1.95, "Al173–Al176": 2.77}, "broken_bonds_angstrom": {"Hf7–O246": 3.16, "O132–Al166": 2.85}}, {"eV_higher": 0.46, "net_spin_moment_mu_B": 0, "new_bonds_angstrom": {"O147–Al199": 1.96, "Al173–Al176": 2.74}, "broken_bonds_angstrom": {"Hf7–O246": 2.96}}]}}], "to_add_to_HSE06's_formation_energies_eV": {"with O from amorphous Al₂O₃ that is in equilibrium with the element Al": -5.0}, "agreement_of_the_functionals": {"formation_energies_of_one_sign": "2 of 3"}, "run_times": ["r²SCAN relaxation in our DFT code, 19 runs (284 to 285 atoms): 146 to 1,014 s each on 16 vCPUs (AMD EPYC, AMD EPYC 9755, Intel Xeon, Intel Xeon 6975P-C).", "search of the defect's forms with the learned potential PET-MAD, 2 runs (284 atoms): 502 to 543 s each on 16 vCPUs (AMD EPYC).", "r²SCAN single point with a search for lower states in our DFT code, 6 runs (284 to 285 atoms): 239 to 1,055 s each on 16 vCPUs (AMD EPYC, Intel Xeon, Intel Xeon 6975P-C).", "r²SCAN rough single points on the proposed forms in our DFT code, 3 runs (284 atoms): 191 to 300 s each on 16 vCPUs (AMD EPYC, Intel Xeon).", "relaxations with a learned potential, and not DFT, 6 runs (284 atoms): 9 to 22 s each on one shared H100.", "HSE06 relaxation in our DFT code, 5 runs (284 to 285 atoms): 472 to 948 s each on 16 vCPUs (AMD EPYC, Intel Xeon, Intel Xeon 6975P-C).", "HSE06 single point with a search for lower states in our DFT code (285 atoms): 51 s on one H200.", "HSE06 relaxation in our DFT code, 2 runs (284 atoms): 590 to 908 s each on 32 vCPUs (AMD EPYC).", "HSE06 single point with a search for lower states in our DFT code, 6 runs (284 atoms): 1,236 to 1,961 s each on 32 vCPUs (AMD EPYC, AMD EPYC 9755, Intel Xeon).", "HISS single point with a search for lower states in our DFT code, 3 runs (284 atoms): 1,204 to 1,435 s each on 32 vCPUs (AMD EPYC, Intel Xeon).", "HISS single point with a search for lower states in our DFT code (285 atoms): 72 s on one H200.", "TASK single point with a search for lower states in our DFT code, 4 runs (284 to 285 atoms): 287 to 1,184 s each on 16 vCPUs (AMD EPYC, Intel Xeon).", "HSE06 relaxation in our DFT code, 4 runs (569 to 570 atoms): 32 to 147 s each on one H100."]}